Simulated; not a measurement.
{"reaction": "SnCl3I → SnCl2I + Cl", "what": "Loss of Cl from trichloroiodotin as a radical, in the gas", "about": "Each species is calculated as one uncharged molecule in vacuum, in its lowest form found, whatever its form in a real solid, liquid or vapour. Molecules are chosen to fill series, and some have never been made.", "series": ["Loss of Cl from MCl3I as a radical, in the gas", "Loss of X from SnIX3 as a radical, in the gas", "Loss of Cl from SnCl3Z as a radical, in the gas"], "method": {"program": "The DFT code, in Gaussian basis sets, with all electrons and scalar relativity (X2C).", "structures": "Shapes, conformers and spins were searched with the learned potential OrbMol-v2. The lowest few of each spin were then relaxed in PBE0-D3(BJ), which also gave the harmonic vibrations. That used x2c-TZVPPall on C and H, and the energies' basis on other atoms.", "energies": "Single points on those structures, each with a search for lower electronic states, in x2c-TZVPPall (quadruple zeta from K on) with added diffuse functions, and with no counterpoise correction. Open shells are unrestricted, and so is a singlet where that lowers it. Each species has the spin that is lowest in ωB97M-V, which is the main method. ωB97M(2) is a double hybrid.", "CCSD(T)": "On restricted Hartree–Fock orbitals, in x2c-TZVPPall, plus MP2's change on going to x2c-QZVPPall with added diffuse functions. Hf to Hg instead have cc-pwCVTZ-PP and cc-pwCVQZ-PP, with core potentials. The valence is correlated, with any shells just under it, and the rest is frozen. It isn't extrapolated to a complete basis.", "thermal_terms": "An ideal gas at 1 bar, of rigid rotors with PBE0-D3(BJ)'s unscaled harmonic vibrations. The entropy of modes under about 100 cm⁻¹ is damped by Grimme's formula. Only one conformer counts, so entropies and free energies of floppy molecules are rough. All the methods share these terms, and the spin–orbit shift.", "charges_and_bond_orders": "Intrinsic charges and spin populations come from the DFT code's own form of intrinsic atomic orbitals, and bond orders are Wiberg–Mayer indices in similar orbitals.", "spin_orbit_coupling": "Its shift is that of self-consistent two-component PBE0, in a triple-zeta basis with spin–orbit core potentials on heavy atoms. A light degenerate radical has its first-order lowering instead, and a free F, Cl or Br atom has its hydride's shift plus that lowering (an atom's from the DFT code's built-in PBE atom)."}, "check_against_measurements": "On 36 measured main-group bond enthalpies (nearly all to H, halogens or alkyls, and none of them to Ga or In), ωB97M-V is off by a mean of 10 kJ/mol (3.1%), and passes the marks that were set beforehand. Its changes between like molecules are 18% off, and 40 of the 40 clear ones have the right sign. The other methods' mean errors are PBE0-D3(BJ) 4.7% on 39, r²SCAN-D4 5.4% on 39, ωB97M(2) 3.3%, CCSD(T) 3.3% on 38. Cases that the two ωB97M functionals were probably fitted to don't count for those.", "check_of_the_search": "Of 139 random reactions that were searched again, with 2.5 times the effort and other random starts, 0 of 263 species and 2 of 32 saddles came out over 4 kJ/mol lower. The largest fall in a barrier was 41 kJ/mol (13%). The reaction enthalpies moved by a mean of 0.1 kJ/mol (0.04%). That leaves out 1 whose repeat hadn't ended.", "products_less_reactants": {"enthalpy_at_298_K_kJ_per_mol": {"ωB97M-V": 342.6, "PBE0-D3(BJ)": 334.2, "r²SCAN-D4": 332.2, "ωB97M(2)": 346.2, "CCSD(T)": 338.8}, "agreement": "The 5 values agree on its sign. They span 14 kJ/mol, or 4% of ωB97M-V's.", "its_parts_kJ_per_mol": {"ωB97M-V electronic energy": 349.8, "spin–orbit shift": -5.0, "PBE0-D3(BJ) zero-point energy": -4.2, "heating to 298 K": 2.0}, "PBE0-D3(BJ)_entropy_at_298_K_J_per_mol_K": 148, "ωB97M-V_Gibbs_energy_at_1_bar_kJ_per_mol": {"298 K": 299, "500 K": 268, "700 K": 237}, "D3(BJ)_dispersion's_part_of_PBE0's_value_kJ_per_mol": 7.3}, "the_broken_bond_in_PBE0-D3(BJ)": {"ligand": "Cl", "distances_Å": {"Sn–Cl": 2.299}, "bond_order": 0.84, "relaxed_force_constant_N_per_m": 241, "ligand's_intrinsic_charge_e": -0.34, "ligand's_Bader_charge_e": -0.53, "electronic_energy_to_part_the_unrelaxed_fragments_kJ_per_mol": 345, "their_relaxation_afterwards_kJ_per_mol": {"the rest": -5, "the ligand": 0}}, "ceilings_on_the_rate": {"method": "A rough ceiling, as no path was searched: the equilibrium constant, times the rate at which the two products would rejoin if every collision of hard spheres 5 Å across did so, and at most kT/h. A barrier to rejoining, a change of spin or the need to line up makes the real rate lower, perhaps by powers of ten. It's the forward rate alone, in the high-pressure limit, so a small molecule at a reactor's pressure can be far slower, and a surface far faster. The rates aren't checked against measurements, and an error of 10 kJ/mol changes one 8-fold at 300 °C. The methods share their entropies, whose error can be tenfold too, and isn't in the spread.", "200 °C": {"log10_of_the_rate_per_s": {"ωB97M-V": -20.2, "PBE0-D3(BJ)": -19.3, "r²SCAN-D4": -19.1, "ωB97M(2)": -20.6, "CCSD(T)": -19.8}, "spread_across_methods_in_powers_of_ten": 1.5, "in_ωB97M-V": {"set_by": "the products' parting", "ΔH_kJ_per_mol": 342, "log10_of_the_prefactor_of_exp(−ΔH/RT)_per_s": 17.6}}, "300 °C": {"log10_of_the_rate_per_s": {"ωB97M-V": -13.6, "PBE0-D3(BJ)": -12.9, "r²SCAN-D4": -12.7, "ωB97M(2)": -13.9, "CCSD(T)": -13.3}, "spread_across_methods_in_powers_of_ten": 1.3, "in_ωB97M-V": {"set_by": "the products' parting", "ΔH_kJ_per_mol": 342, "log10_of_the_prefactor_of_exp(−ΔH/RT)_per_s": 17.6}}, "400 °C": {"log10_of_the_rate_per_s": {"ωB97M-V": -9.0, "PBE0-D3(BJ)": -8.3, "r²SCAN-D4": -8.2, "ωB97M(2)": -9.3, "CCSD(T)": -8.7}, "spread_across_methods_in_powers_of_ten": 1.1, "in_ωB97M-V": {"set_by": "the products' parting", "ΔH_kJ_per_mol": 342, "log10_of_the_prefactor_of_exp(−ΔH/RT)_per_s": 17.6}}}, "species": [{"species": "SnCl3I", "name": "trichloroiodotin", "formula": "Cl3ISn", "spin": "singlet", "starts_relaxed": {"by the learned potential": 16, "by DFT, until clearly higher": 3}, "in_PBE0-D3(BJ)": {"bonds_to_the_centre": [{"ligand": "Cl", "count": 3, "distances_Å": {"Sn–Cl": 2.299}, "bond_order": 0.84, "relaxed_force_constant_N_per_m": 241, "ligand's_intrinsic_charge_e": -0.34}, {"ligand": "I", "count": 1, "distances_Å": {"Sn–I": 2.638}, "bond_order": 0.96, "relaxed_force_constant_N_per_m": 174, "ligand's_intrinsic_charge_e": -0.13}], "angles_degrees": {"Cl–Sn–Cl": [108], "Cl–Sn–I": [111]}, "centre's_charge_e": {"intrinsic": 1.13, "Bader": 1.88}, "dipole_moment_D": 1.37, "highest_filled_level_eV": -8.59, "orbital_gap_eV": 5.25, "zero_point_energy_kJ_per_mol": 11.2, "entropy_at_298_K_J_per_mol_K": 392, "strongest_harmonic_infrared_bands_[cm⁻¹,km/mol]": [[113, 20], [216, 21], [374, 39], [394, 122]], "atoms_Å": "Sn 0.000 0.000 0.000; Cl -1.512 -1.005 -1.411; Cl 2.042 0.029 -1.056; Cl -0.665 2.178 0.317; I 0.144 -1.286 2.299"}}, {"species": "SnCl2I", "name": "dichloroiodotin", "formula": "Cl2ISn", "spin": "doublet", "⟨S²⟩_in_ωB97M-V": 0.758, "starts_relaxed": {"by the learned potential": 16, "by DFT, until clearly higher": 3}, "in_PBE0-D3(BJ)": {"bonds_to_the_centre": [{"ligand": "Cl", "count": 2, "distances_Å": {"Sn–Cl": 2.339}, "bond_order": 0.88, "relaxed_force_constant_N_per_m": 202, "ligand's_intrinsic_charge_e": -0.34}, {"ligand": "I", "count": 1, "distances_Å": {"Sn–I": 2.703}, "bond_order": 1.0, "relaxed_force_constant_N_per_m": 129, "ligand's_intrinsic_charge_e": -0.14}], "angles_degrees": {"Cl–Sn–Cl": [105], "Cl–Sn–I": [109, 110]}, "centre's_charge_e": {"intrinsic": 0.83, "Bader": 1.39}, "centre's_intrinsic_spin_population": 0.53, "dipole_moment_D": 1.94, "highest_filled_level_eV": -7.38, "orbital_gap_eV": 2.42, "zero_point_energy_kJ_per_mol": 6.9, "entropy_at_298_K_J_per_mol_K": 375, "strongest_harmonic_infrared_bands_[cm⁻¹,km/mol]": [[107, 3], [191, 16], [356, 120]], "atoms_Å": "Sn 0.000 0.000 0.000; Cl 1.762 -1.179 -0.987; Cl 0.758 2.206 0.163; I -0.464 -0.975 2.478"}}, {"species": "Cl", "name": "chlorine atom", "formula": "Cl", "smiles": "[Cl]", "spin": "doublet", "⟨S²⟩_in_ωB97M-V": 0.752}], "run_times": ["search over shapes, conformers and spins, with the learned potential OrbMol-v2, 2 runs (4 to 5 atoms): 18 to 25 s each on 4 vCPUs (AMD EPYC).", "PBE0-D3(BJ) relaxations and vibrations, in the DFT code, 3 runs (1 to 5 atoms): 5 to 626 s each on 4 vCPUs (AMD EPYC, Intel Xeon).", "single points in four functionals, with PBE0's charges and bond orders, in the DFT code, 3 runs (1 to 5 atoms): 7 to 87 s each on 4 vCPUs (AMD EPYC, Intel Xeon).", "PBE0 single points without and with spin–orbit coupling, in the DFT code, 3 runs (2 to 5 atoms): 3 to 61 s each on 4 vCPUs (AMD EPYC).", "CCSD(T) in a triple-zeta basis, and MP2 in a quadruple-zeta one, in the DFT code (5 atoms): 43 s on 16 vCPUs (AMD EPYC).", "CCSD(T) in a triple-zeta basis, and MP2 in a quadruple-zeta one, in the DFT code (4 atoms): 128 s on 8 vCPUs (AMD EPYC).", "CCSD(T) in a triple-zeta basis, and MP2 in a quadruple-zeta one, in the DFT code (1 atoms): 4 s on 4 vCPUs (AMD EPYC).", "PBE0-D3(BJ) single points of the two unrelaxed fragments, in the DFT code (4 atoms): 11 s on 4 vCPUs (AMD EPYC)."]}